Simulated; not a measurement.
{"reaction": "[TiCl(OH)(H₂O)₄]²⁺ + H⁺ + e⁻ ⇌ [TiCl(H₂O)₅]²⁺", "what": "Reduction of Ti(IV) with 1 × chloride, at a net charge of +2, to Ti(III), with a proton for each electron", "ligand": {"name": "chloride", "as_a_neutral_molecule": "HCl", "SMILES_without_its_movable_protons,_and_with_its_donors_numbered": "[Cl-:1]"}, "about": "An equilibrium in water at 25 °C and infinite dilution, of the sort that decides what wet etches, cleans and polishes dissolve and keep in solution. A complex here has one central atom, and is given in its lowest form found, with whatever number of bound waters that has. Ions and ligands are crossed to fill series, so many of these species would really precipitate, polymerise or react further, or form too slowly to be seen, and none of that is considered.", "series": ["Reduction of M(IV) with 1 × chloride, at a net charge of +2, to M(III), with a proton for each electron", "Reduction of Ti(IV) with 1 × L, at a net charge of +2, to Ti(III), with a proton for each electron", "Reduction of Ti(IV) with n × chloride, at a net charge of +2, to Ti(III), with a proton for each electron", "Reduction of Ti(IV) with 1 × chloride, at a net charge of q, to Ti(III), with a proton for each electron"], "method": {"solvent": "There are two models of the water, both inside a continuum. The fuller one gives each solute 12 explicit outer waters, beyond any that are bound to its centre. The other has no outer waters. The continuum has no hydrogen bonds, and hydrates small or highly charged ions too weakly, so without outer waters a reaction that neutralises charge is often too favourable by many powers of ten.", "structures": "The learned potential OrbMol-v2, with a cheap continuum and corrections from DFT, searched the number of bound waters, the donors, the protons' places, the shape and the conformation. The lowest forms were then relaxed in B3LYP-D4 by PySCF, in C-PCM water with SMD's radii, with def2-SVP on H to F, def2-TZVP on heavier atoms (less the main groups' f functions), and diffuse functions on N, chalcogens and halogens. They were ranked by their free energy in ωB97M-V, the main method, less 8 kJ/mol for each bound water, which is our estimate of its gain from outer waters. The lowest was given outer waters, as were any close second and any likely form with one or two more bound waters, which may last only among outer ones. The lowest of those was then taken, by that method and the potential's vibrations, or by DFT's own where those were in doubt. It's used in every method. The model with no outer waters uses the form from which that cluster was begun, which needn't be its own lowest. Except under its clusters, a species is described below as it is with no outer waters.", "outer_waters": "The learned potential searched about 250 arrangements of the outer waters on that form, and B3LYP-D4 relaxed the whole of the likeliest cluster in which the solute keeps its protons and ligands. Its vibrations are from one-sided differences of DFT's forces, less the potential's estimate of their anharmonic error. A solute X has the chemical potential of X(H₂O)₁₂, less that of (H₂O)₁₂ at a twelfth of the liquid's concentration. One minimum so stands for the liquid's many arrangements. Bound waters may come off as it relaxes, which leaves more than 12 outer ones, and those further ones are subtracted at water's own chemical potential. The solute's conformation isn't searched again among the waters, so it may keep an inner hydrogen bond that they would really open. A free ligand, or an ion with only water's ligands, usually has the mean of two or three independent searches. Any CCSD(T) value with outer waters is ωB97M-V's, plus what CCSD(T) changes in the reaction without them, in which each proton is for this counted as H₃O⁺ less H₂O. There is none if a species has another form among the waters.", "free_energies": "All methods share the terms for nuclear motion: a rigid rotor with B3LYP-D4's unscaled harmonic vibrations, from differences of its forces, with Grimme's free-rotor entropy for modes under about 100 cm⁻¹. Small imaginary wavenumbers, which waters' nearly free turns often give, count as real. The terms include the spin's multiplicity and the symmetry number, which for a complex and its clusters is that of its donors on the nearest ideal polyhedron, halved if it's chiral and its ligand isn't. A linear complex has the whole molecule's, if that is larger. Other forms, conformers and orbital degeneracy aren't counted. Solutes are at 1 mol/L, and water is the pure liquid.", "stand_ins": "So it searched again, with a closed-shell element standing in for the centre, for the outer waters of [TiCl(OH)(H₂O)₄]²⁺, and for the outer waters of [TiCl(H₂O)₅]²⁺. DFT relaxed both results with the real element, and the second was taken if it was clearly lower or a new form.", "energies": "Final energies are single points by PySCF, in the def2-TZVPD basis with density fitting, in SMD's continuum of water at 25 °C, with SMD18's radii for Br and I and at least 2 Å for each metal. Elements past Kr have def2's scalar-relativistic core potentials, and there is no other relativity, no spin–orbit coupling and no counterpoise correction. The second continuum is C-PCM, with 1.2 times the van der Waals radii (1.32 Å for H, and at least 2.4 Å for metals) and no surface tensions. The values in a vacuum are on the same structures. There most ions with two or more negative charges don't bind their last electrons, which only the basis holds in. Open shells are unrestricted. Several fillings of the centre's open shell were tried where its levels lie close.", "water": "With outer waters, a water molecule's chemical potential is the step from (H₂O)₁₂ to (H₂O)₁₃, by the means of about 16 searches of each. Without them, it's that of one molecule in the continuum, at 55.34 mol/L.", "electrons": "The electron is at the standard hydrogen electrode, with H₂ gas at 1 bar calculated in the same method.", "properties": "Charges, spins and Wiberg's bond orders are of ωB97M-V's orbitals in SMD, in intrinsic atomic orbitals that are built on the free atoms' Hartree–Fock orbitals. The frontier levels are that calculation's too, where the lowest empty one is often a diffuse state, and the dipole is about the centre of mass.", "tests": "Of 464 species that were searched again with twice the starts, 13 came out over 14 kJ/mol lower with outer waters, which is 2.5 powers of ten in a constant, and 13 as much higher. The largest fall was 25 kJ/mol. Of 925 searches of outer waters on ions that had several, 1 ended over 25 kJ/mol above their middle one, or the lower of two. Such a stray is left out, but wouldn't be noticed in a complex with a ligand, which nearly always has only one. In 189 reactions with no outer waters, ωB97M-V/def2-QZVPPD was 2.9 kJ/mol from the main method on average (4.2% of their free energies' mean size). In 189 reactions with no outer waters, ωB97M-V by Psi4 was 0.9 kJ/mol from the main method on average (1.3% of their free energies' mean size).", "runs": "The runs below include those on rival forms, whose warnings needn't apply to the forms that are used."}, "results": [{"model": "with 12 outer waters", "equation": "[TiCl(OH)(H₂O)₄]²⁺ + H⁺ + e⁻ ⇌ [TiCl(H₂O)₅]²⁺", "known_error": "Against 76 potentials that were measured, or follow from measured constants, ωB97M-V's values with 12 outer waters were 0.20 V off on average (34% of their mean size), with a mean error of +0.12. The other methods' average misses were: PBE0-D3(BJ) 0.19, r²SCAN-D4 0.31, CCSD(T) 0.08 (on 12). Between like-charged cases that differ only in the ion or the ligand, the 104 changes were off by 35% of their measured mean size, and 96% of the 83 of 0.2 V or more had the right sign. Within one oxidation state, the 46 changes were off by 14% of their measured mean size, and 100% of the 35 of 0.2 V or more had the right sign. The check of ωB97M-V, whose marks were 0.3 V, 50% and 85%, was passed. For the 7 with this case's charges, the mean error was +0.11, with a standard deviation of 0.21. For the 6 with this ligand, the mean error was +0.02, with a standard deviation of 0.19. Too few have this ion to give an error for those.", "scatter": "Independent searches of one solute's outer waters scatter by about 6 kJ/mol, which here is a standard deviation of about 0.08 in the value.", "standard potential against the hydrogen electrode, in V": {"ωB97M-V": 0.39, "PBE0-D3(BJ)": 0.16, "r²SCAN-D4": -0.46}, "agreement": "The 3 methods differ in sign, and span 0.85, or 218% of ωB97M-V's value. They share the structures and the model of the water, whose errors aren't in that spread."}, {"model": "with no outer waters", "equation": "[TiCl(OH)(H₂O)₄]²⁺ + H⁺ + e⁻ ⇌ [TiCl(H₂O)₅]²⁺", "known_error": "Against 76 potentials that were measured, or follow from measured constants, ωB97M-V's values with no outer waters were 0.47 V off on average (83% of their mean size), with a mean error of +0.43. The other methods' average misses were: PBE0-D3(BJ) 0.36, r²SCAN-D4 0.27, LC-ωPBE-D3(BJ) 0.44, CCSD(T) 0.29 (on 12). Between like-charged cases that differ only in the ion or the ligand, the 104 changes were off by 29% of their measured mean size, and 99% of the 83 of 0.2 V or more had the right sign. Within one oxidation state, the 46 changes were off by 18% of their measured mean size, and 100% of the 35 of 0.2 V or more had the right sign. The check of ωB97M-V, whose marks were 0.3 V, 50% and 85%, was missed. For the 7 with this case's charges, the mean error was +0.40, with a standard deviation of 0.06. For the 6 with this ligand, the mean error was +0.51, with a standard deviation of 0.38. Too few have this ion to give an error for those.", "standard potential against the hydrogen electrode, in V": {"ωB97M-V": 0.82, "PBE0-D3(BJ)": 0.66, "r²SCAN-D4": 0.11, "LC-ωPBE-D3(BJ)": 0.92}, "agreement": "The 4 methods agree in sign, and span 0.81, or 99% of ωB97M-V's value. They share the structures and the model of the water, whose errors aren't in that spread.", "in_another_continuum": {"ωB97M-V in C-PCM": 0.77}}], "change_per_unit_of_pH_V": -0.059, "free_energy's_parts_kJ_per_mol, with H₂ as the reductant": {"ωB97M-V energy in a vacuum": -55.1, "ωB97M-V SMD solvation": -45.2, "B3LYP-D4 nuclear motion, with spin and symmetry": 21.5, "total with no outer waters": -78.8, "ωB97M-V change to the model with outer waters": 40.7, "total with 12 outer waters": -38.1}, "species": [{"species": "[TiCl(OH)(H₂O)₄]²⁺", "spin": "singlet", "coordination_number": 6, "shape": "octahedral", "opposite_each_other": ["Cl and H₂O", "H₂O and H₂O", "H₂O and OH"], "bonds_to_the_centre": [{"donor": "Cl", "B3LYP-D4_lengths_Å": [2.256], "ωB97M-V_bond_orders": [0.96]}, {"donor": "OH", "B3LYP-D4_lengths_Å": [1.723], "ωB97M-V_bond_orders": [1.4]}, {"donor": "H₂O", "B3LYP-D4_lengths_Å": [2.031, 2.032, 2.11, 2.127], "ωB97M-V_bond_orders": [0.47, 0.47, 0.34, 0.34]}], "ωB97M-V_charges_e": {"Ti": 1.43, "Cl": -0.36, "H₂O, on average": 0.25, "OH": -0.09}, "most_positive_proton": {"on": "O", "ωB97M-V_charge_e": 0.465, "B3LYP-D4_bond_length_Å": 0.974}, "ωB97M-V_levels_eV": {"highest filled": -11.451, "lowest empty": -1.415}, "ωB97M-V_dipole_D": 15.44, "ωB97M-V_SMD_solvation_energy_kJ_per_mol": -987.7, "B3LYP-D4_zero_point_energy_kJ_per_mol": 297.1, "symmetry_number": 1, "searched": {"relaxations by the learned potential": 264, "constitutions ranked by DFT": 7, "forms that DFT began to relax": 6}, "B3LYP-D4_harmonic_wavenumbers_cm⁻¹": "64i 61 115 136 156 158 177 193 196 206 216 231 243 253 265 274 294 336 372 375 392 423 462 469 623 660 673 713 826 1563 1572 1584 1587 3702 3707 3719 3730 3763 3785 3789 3794 3813", "B3LYP-D4_atoms_Å": "Ti 0.000 0.000 0.000; Cl 0.582 -0.239 2.166; O 0.682 -1.982 -0.242; O 1.847 0.552 -0.639; O -0.365 -0.274 -2.078; O -0.607 1.613 -0.013; O -1.852 -0.815 0.191; H 0.959 -2.591 0.462; H 0.606 -2.490 -1.068; H 2.502 -0.092 -0.964; H 2.010 1.409 -1.073; H 0.396 -0.381 -2.676; H -1.035 -0.923 -2.355; H -1.014 2.433 -0.339; H -2.024 -1.764 0.049; H -2.661 -0.317 -0.021", "its_clusters_with_outer_waters": [{"hydrogen_bonds_given_to_the_outer_waters": 9, "hydrogen_bonds_taken_from_them": 1, "ωB97M-V_charge_on_them_e": 0.86, "B3LYP-D4_bonds_to_the_centre_Å": {"Cl": [2.3], "OH": [1.773], "H₂O": [2.011, 2.036, 2.049, 2.076]}, "ωB97M-V_chemical_potential_less_that_with_no_outer_waters_kJ_per_mol": -82.8}], "the_first_cluster's_B3LYP-D4_atoms_Å": "Ti 0.000 0.000 0.000; Cl -0.409 0.519 2.203; O 0.884 -1.758 0.661; O 1.880 0.713 -0.048; O 0.459 -0.694 -1.873; O -0.709 1.449 -0.736; O -1.643 -1.184 -0.209; H 1.388 -1.860 1.520; H 1.180 -2.481 0.043; H 2.647 0.071 -0.014; H 2.082 1.388 -0.782; H 1.340 -1.058 -2.166; H -0.272 -0.990 -2.490; H -0.562 1.793 -1.674; H -1.470 -2.098 -0.571; H -2.409 -0.824 -0.757; O 2.379 -2.146 2.806; H 1.962 -2.694 3.489; H 2.971 -2.753 2.306; O -3.533 -0.275 -1.791; H -4.407 -0.684 -1.698; H -3.632 0.670 -1.504; O -1.543 -1.354 -3.467; H -1.323 -0.746 -4.208; H -2.306 -0.938 -3.008; O 3.966 -0.942 -0.171; H 4.841 -0.555 -0.014; H 3.973 -1.834 0.256; O 2.810 -1.713 -2.516; H 3.242 -1.524 -3.362; H 3.404 -1.376 -1.803; O -0.710 0.621 -5.227; H 0.076 0.404 -5.754; H -1.351 0.973 -5.866; O 3.723 -3.496 0.831; H 4.449 -4.138 0.789; H 3.021 -3.838 0.241; O 1.566 -3.725 -1.030; H 2.004 -3.203 -1.735; H 0.628 -3.814 -1.312; O -1.164 -3.465 -1.571; H -1.306 -3.012 -2.427; H -1.805 -4.192 -1.548; O 2.324 2.414 -1.959; H 3.023 2.103 -2.555; H 1.498 2.410 -2.497; O -0.174 2.341 -3.141; H -0.365 1.740 -3.904; H -0.560 3.200 -3.372; O -3.422 2.209 -0.738; H -3.502 2.979 -1.321; H -2.458 2.089 -0.607"}, {"species": "[TiCl(H₂O)₅]²⁺", "spin": "doublet", "spins_tried": ["doublet"], "ωB97M-V_⟨S²⟩": 0.752, "coordination_number": 6, "shape": "octahedral", "opposite_each_other": ["Cl and H₂O", "H₂O and H₂O", "H₂O and H₂O"], "bonds_to_the_centre": [{"donor": "Cl", "B3LYP-D4_lengths_Å": [2.303], "ωB97M-V_bond_orders": [0.85]}, {"donor": "H₂O", "B3LYP-D4_lengths_Å": [2.068, 2.069, 2.085, 2.086, 2.157], "ωB97M-V_bond_orders": [0.4, 0.4, 0.38, 0.38, 0.31]}], "ωB97M-V_charges_e": {"Ti": 1.38, "Cl": -0.47, "H₂O, on average": 0.22}, "ωB97M-V_spin_on_the_centre": 1.01, "most_positive_proton": {"on": "O", "ωB97M-V_charge_e": 0.45, "B3LYP-D4_bond_length_Å": 0.972}, "ωB97M-V_levels_eV": {"highest filled": -9.695, "lowest empty": -0.102}, "ωB97M-V_dipole_D": 16.95, "ωB97M-V_SMD_solvation_energy_kJ_per_mol": -1033.0, "B3LYP-D4_zero_point_energy_kJ_per_mol": 322.2, "symmetry_number": 4, "searched": {"relaxations by the learned potential": 132, "constitutions ranked by DFT": 4, "forms that DFT began to relax": 6}, "B3LYP-D4_harmonic_wavenumbers_cm⁻¹": "49 68 80 96 100 120 130 138 150 165 167 174 176 190 204 219 220 246 304 345 367 389 413 421 428 553 575 594 599 620 1569 1570 1574 1576 1580 3729 3730 3731 3732 3737 3808 3808 3810 3812 3812", "B3LYP-D4_atoms_Å": "Ti 0.000 0.000 0.000; Cl 0.736 -1.488 -1.597; O -0.825 1.320 -1.387; O 0.730 -1.125 1.598; O 1.715 1.156 0.057; O -1.865 -0.850 0.274; O -0.685 1.380 1.509; H -0.421 2.178 -1.598; H -1.785 1.414 -1.508; H 1.499 -0.840 2.119; H 0.144 -1.623 2.193; H 2.366 1.130 0.778; H 1.807 2.012 -0.395; H -2.680 -0.534 -0.152; H -2.120 -1.382 1.047; H -1.643 1.504 1.619; H -0.286 2.266 1.538", "its_clusters_with_outer_waters": [{"hydrogen_bonds_given_to_the_outer_waters": 10, "hydrogen_bonds_taken_from_them": 0, "ωB97M-V_charge_on_them_e": 0.75, "B3LYP-D4_bonds_to_the_centre_Å": {"Cl": [2.337], "H₂O": [2.079, 2.093, 2.094, 2.098, 2.11]}, "ωB97M-V_chemical_potential_less_that_with_no_outer_waters_kJ_per_mol": -42.1}], "the_first_cluster's_B3LYP-D4_atoms_Å": "Ti 0.000 0.000 0.000; Cl 0.561 -1.546 -1.660; O -0.676 1.484 -1.340; O 0.582 -1.161 1.623; O 1.883 0.913 0.050; O -1.960 -0.708 0.246; O -0.592 1.423 1.418; H -0.156 2.321 -1.279; H -1.631 1.695 -1.204; H 1.273 -0.726 2.190; H -0.166 -1.512 2.176; H 2.301 0.862 0.952; H 1.874 1.856 -0.248; H -2.650 -0.029 0.061; H -2.125 -1.130 1.130; H -0.828 1.210 2.364; H -0.213 2.336 1.443; O 1.196 3.398 -0.758; H 1.664 4.081 -1.261; H 1.022 3.767 0.139; O -2.314 -4.647 2.375; H -1.856 -5.201 3.026; H -3.254 -4.861 2.492; O -2.436 -0.933 5.084; H -2.042 -1.364 5.860; H -3.376 -0.826 5.303; O 1.322 2.426 3.997; H 1.680 2.751 4.856; H 0.446 2.016 4.185; O -1.196 1.306 3.995; H -1.887 2.010 3.952; H -1.615 0.533 4.433; O -1.768 -1.969 2.604; H -1.975 -2.934 2.569; H -2.059 -1.649 3.487; O 2.517 0.415 2.598; H 2.174 1.141 3.176; H 3.382 0.126 2.972; O -3.054 3.297 3.637; H -3.194 3.366 2.679; H -2.728 4.173 3.897; O 0.529 3.871 1.847; H 0.908 3.494 2.684; H -0.117 4.539 2.123; O 4.941 -0.477 3.555; H 5.607 0.225 3.639; H 4.893 -0.871 4.440; O -3.319 1.517 -0.620; H -3.590 2.174 0.042; H -4.046 1.488 -1.262; O 2.443 3.351 6.339; H 1.962 4.085 6.753; H 2.502 2.678 7.035"}], "run_times": ["a search by a learned potential (OrbMol-v2, with a cheap continuum), with single points by B3LYP-D4 in C-PCM water in PySCF, 2 runs (3 to 19 atoms): 18 to 237 s each on 8 vCPUs (AMD EPYC).", "relaxation of the likeliest forms by B3LYP-D4 in C-PCM water, in PySCF, 2 runs (19 to 20 atoms): 390 to 918 s each on 8 vCPUs (AMD EPYC).", "a search by a learned potential (OrbMol-v2, with a cheap continuum), with single points and forces by B3LYP-D4 in C-PCM water in PySCF, 2 runs (19 to 20 atoms): 206 to 219 s each on 8 vCPUs (AMD EPYC).", "relaxation of the likeliest forms by B3LYP-D4 in C-PCM water, in PySCF (3 atoms): 17 s on 4 vCPUs (AMD EPYC).", "vibrations by B3LYP-D4 in C-PCM water, in PySCF, 2 runs (2 to 3 atoms): 5 to 7 s each on 4 vCPUs (AMD EPYC).", "def2-TZVPD single points in PySCF, in four functionals in SMD water, and in ωB97M-V also in C-PCM and a vacuum, 7 runs (2 to 20 atoms): 5 to 720 s each on 4 vCPUs (AMD EPYC).", "vibrations by B3LYP-D4 in C-PCM water, in PySCF, 2 runs (16 to 17 atoms): 192 to 339 s each on 16 vCPUs (Intel Xeon).", "a search for forms with more bound waters by a learned potential (OrbMol-v2, with a cheap continuum), with single points by B3LYP-D4 in C-PCM water in PySCF (19 atoms): 61 s on 8 vCPUs (AMD EPYC).", "a search of outer waters by a learned potential (OrbMol-v2, with a cheap continuum), 2 runs (52 to 53 atoms): 537 to 1,087 s each on 32 vCPUs (AMD EPYC, Intel Xeon).", "relaxation with outer waters by B3LYP-D4 in C-PCM water, in PySCF, 4 runs (52 to 53 atoms): 1,065 to 2,360 s each on 16 vCPUs (AMD EPYC, Intel Xeon).", "a search of outer waters by a learned potential (OrbMol-v2, with a cheap continuum), with a closed-shell stand-in for the centre, 2 runs (52 to 53 atoms): 1,212 to 1,845 s each on 32 vCPUs (AMD EPYC).", "vibrations with outer waters by B3LYP-D4 in C-PCM water, in PySCF, 5 runs (52 to 53 atoms): 1,606 to 1,880 s each on 32 vCPUs (AMD EPYC, Intel Xeon).", "def2-TZVPD single points in PySCF, in three functionals in SMD water, 2 runs (52 to 53 atoms): 1,083 to 1,306 s each on 16 vCPUs (AMD EPYC).", "relaxation by B3LYP-D4 in C-PCM water, in PySCF (2 atoms): 17 s on 4 vCPUs (AMD EPYC)."]}